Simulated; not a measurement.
{"formula": "Y2CuGe6", "space_group": "Amm2", "property": "phonon-limited electrical resistivity", "method": {"name": "An attempt at harmonic phonons and their coupling to the electrons by linear response in r²SCAN, without spin–orbit coupling", "program": "dft", "known_error": "In our tests, several metals that have been made had an imaginary phonon in PBEsol, and of the 48 that didn't, three had one in r²SCAN."}, "notes": ["The remaining notes are on the crystal's structure and ground state.", "A real form can lie above another if it is made at high pressure or temperature. DFT can also misrank two forms, as r²SCAN puts rutile above anatase, and hcp Co above bcc."], "caution": "The crystal's structure or ground state is in some doubt; see the notes after the results.", "structure": {"cell": {"a": 4.095, "b": 4.008, "c": 21.331}, "sites": [["Y", "2a", 0, 0, 0], ["Y", "2a", 0, 0, 0.3346], ["Cu", "2b", 0.5, 0, 0.5563], ["Ge", "2a", 0, 0, 0.6155], ["Ge", "2a", 0, 0, 0.7307], ["Ge", "2b", 0.5, 0, 0.1162], ["Ge", "2b", 0.5, 0, 0.2319], ["Ge", "2b", 0.5, 0, 0.4479], ["Ge", "2b", 0.5, 0, 0.8767]], "relaxed_in": "r²SCAN", "starting_structure": "a calculated one from the Materials Project"}, "values": {"resistivity_300K_microohm_cm": null}, "ground_state": {"method": "r²SCAN", "program": "dft", "energy_above_hull_meV_per_atom": 67, "magnetic_order": "none"}, "notes_on_the_results": {"notes": ["No value is given. In r²SCAN it has an imaginary harmonic phonon, of 8.5i meV at Γ. The crystal may distort, or be held by its atoms' own motion, or the functional may be wrong. In that phonon, Ge has 79% of the atoms' mean square displacement and Cu 21%. That displacement is 100% along a. Of the mean square motion between Ge and its nearest neighbours (Cu and Ge), 1% is along the bonds and the rest across them.", "The remaining notes are on the crystal's structure and ground state.", "The crystal lies 67 meV per atom above another structure of this formula, one built by analogy with a form of Dy₂PdGe₆, in space group Cmce."]}, "run_times": {"this_property": ["r²SCAN single point, 2 runs (9 atoms): 8 s (60 k-points) and 32 s (560 k-points) on 4 vCPUs (AMD EPYC).", "r²SCAN relaxation (9 atoms, 243 k-points, 4 steps): 10 s on 16 vCPUs (AMD EPYC).", "r²SCAN DFPT electron–phonon coupling with its ground state, Boltzmann resistivity and Eliashberg equations, stopped early after an imaginary phonon (9 atoms, 243 k-points, 9-point q-mesh): 4.9 min on 60 vCPUs (Intel Xeon).", "Together these used 5.0 vCPU-hours."]}}